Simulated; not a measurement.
{"molecule": "SnH2(NH3)", "what": "The cross section and rate for the ionisation of amminedihydridotin by electrons, with its polarisability, in the gas", "formula": "H5NSn", "ligands": {"NH3": "ammine"}, "about": "Each species is calculated as one molecule in vacuum, in its lowest form found. Molecules are chosen to fill series, and some have never been made.", "series": ["The ions of MH2(NH3), in the gas", "The ions of SnH2L (L neutral), in the gas"], "method": {"structure": "The lowest form found of the neutral, a singlet, from starts that the learned potential OrbMol-v2 proposed. It was relaxed in ωB97X-D3(BJ), in PySCF.", "cross_section": "The binary-encounter-Bethe (BEB) model of Kim and Rudd (Phys. Rev. A 50, 3954), a formula with no fitted constant, on the binding and kinetic energies of Hartree–Fock orbitals from PySCF 2.15.1. Those are in def2-TZVP. The level with the largest share (94%) of the orbital that ωB97X-D3(BJ)'s ion lacks is moved to ωB97M-V's vertical ionisation energy, as is any that lies above that, and the others keep Hartree–Fock's energies, which are often too deep. The rates depend strongly on those levels, so they're rougher than the peak. It's the total over all the ions that a collision gives, but leaves out excitation followed by autoionisation. Orbitals of like energies are listed together. Atoms beyond Ne have that basis uncontracted, and SBKJC core potentials, after Huo and Kim (Chem. Phys. Lett. 319, 576). Ionisation from those cores is left out.", "on_G₀W₀'s_levels": "The same sum, on ωB97X-D3(BJ)'s orbitals in that basis, with their binding energies from PySCF's G₀W₀ (density-fitted, by analytic continuation), and with no level moved. Each estimates a band of the photoelectron spectrum, without spin–orbit coupling, though beyond about 20 eV a real band often breaks up into satellites. Levels that DFT puts deeper than 40 eV only keep DFT's energies, and are marked so. A level's make-up is Löwdin's, in the free atoms' orbitals.", "dipole_and_polarisability": "ωB97M-V without its VV10 term, in PySCF, with all electrons in x2c-TZVPPall and diffuse functions. The polarisability is the electronic part alone, from the dipole in small static fields."}, "checks_against_measurements": ["On 13 measured peak cross sections of main-group molecules (etchants, CO2 and halides of Si, Ga, Ge and Sn), BEB on Hartree–Fock's levels is off by a mean of 1.54 Å² (20.6%), and it misses the limits that were set beforehand (20% in values, 50% in their differences, and 85% of those with the right sign). Its mean signed error is -9.8%, and its largest is 3.71 Å². Its differences between related molecules are 38% off, and 10 of the 11 that are clearly not zero have the right sign. On those 13, BEB on G₀W₀'s levels is off by 22.7%, and misses the limits too. On 7 more (alcohols, oxides of nitrogen and C2H2), which are too few to judge, the two are off by 12.5% and 20.6%, or 16.1% and 19.5% with a rough value for SiMe4.", "The rates, and the cross sections away from the peak, aren't checked.", "On 240 measured photoelectron bands up to 20 eV, of 50 small closed-shell molecules with no metal (matched in order), G₀W₀ is off by a mean of 0.24 eV (1.6%) and at most 1.0 eV, which passes the limit of 3% that was set beforehand. On 58 measured first bands of closed shells, many with heavy atoms, G₀W₀ is off by a mean of 0.15 eV (1.3%) and at most 0.5 eV, which passes the limit of 3% that was set beforehand. Radicals' aren't checked.", "On 16 measured polarisabilities (of hydrides, halides, three metallocenes and OsO4), ωB97M-V is off by a mean of 0.31 Å³ (3.6%), which passes the limit of 6% that was set beforehand, as do its trends. It had no case like this one, so this counts as unchecked."], "vertical_ionisation_energy_eV": {"ωB97M-V": 7.74, "PBE0-D3(BJ)": 7.67, "r²SCAN-D4": 7.65, "B2GP-PLYP-D3(BJ)": 7.74, "CCSD(T)": 7.8}, "Hartree–Fock_orbitals_[binding_eV,kinetic_eV,electrons]": [[7.6, 9.9, 2, "moved to the ionisation energy"], [10.4, 12.0, 2], [13.2, 30.1, 2], [17.0, 18.1, 2], [19.3, 36.2, 4], [33.2, 49.2, 2], [425.1, 601.9, 2]], "BEB_cross_section_Å²": {"8 eV": 0.115, "10 eV": 1.01, "12 eV": 2.07, "15 eV": 3.55, "20 eV": 5.44, "30 eV": 7.74, "50 eV": 8.91, "70 eV": 8.73, "100 eV": 8.0, "200 eV": 5.86, "500 eV": 3.25, "1000 eV": 1.93}, "its_peak": {"eV": 54, "Å²": 8.93}, "BEB_rate_coefficient_for_Maxwellian_electrons_m³_per_s": {"kT = 2 eV": {"value": 1.1e-15, "with_the_methods'_highest_and_lowest_ionisation_energies": [1e-15, 1.1e-15]}, "kT = 3 eV": {"value": 5.6e-15, "with_the_methods'_highest_and_lowest_ionisation_energies": [5.4e-15, 5.8e-15]}, "kT = 5 eV": {"value": 2.4e-14, "with_the_methods'_highest_and_lowest_ionisation_energies": [2.4e-14, 2.5e-14]}, "kT = 10 eV": {"value": 8.9e-14, "with_the_methods'_highest_and_lowest_ionisation_energies": [8.8e-14, 9e-14]}}, "on_G₀W₀'s_levels": {"G₀W₀_levels_[binding_eV,kinetic_eV,electrons,make-up]": [[7.7, 10.4, 2, "57% Sn 5p, 24% Sn 5s"], [10.0, 12.2, 2, "64% H 1s, 35% Sn 5p"], [12.3, 33.0, 2, "55% N 2p, 20% H 1s"], [15.6, 15.7, 2, "45% Sn 5s, 29% N 2p"], [18.4, 36.8, 4, "66% N 2p, 31% H 1s"], [29.4, 50.0, 2, "61% N 2s, 35% H 1s"], [393.8, 601.4, 2, "100% N 1s", "DFT's"]], "BEB_cross_section_Å²": {"8 eV": 0.117, "10 eV": 0.997, "12 eV": 2.17, "15 eV": 3.76, "20 eV": 5.87, "30 eV": 8.29, "50 eV": 9.51, "70 eV": 9.3, "100 eV": 8.49, "200 eV": 6.21, "500 eV": 3.44, "1000 eV": 2.03}, "its_peak": {"eV": 53, "Å²": 9.52}, "BEB_rate_coefficient_for_Maxwellian_electrons_m³_per_s": {"kT = 2 eV": 1.1e-15, "kT = 3 eV": 5.9e-15, "kT = 5 eV": 2.6e-14, "kT = 10 eV": 9.5e-14}, "agreement": "Its first level, at 7.73 eV, is within 1% of ωB97M-V's vertical ionisation energy. Its peak is 7% above that on Hartree–Fock's levels, and its rate at kT = 3 eV is 5% above theirs."}, "in_ωB97M-V": {"dipole_moment_D": 4.57, "mean_polarisability_Å³": 9.84}, "atoms_in_ωB97X-D3(BJ)_Å": "Sn 0.000 0.000 0.000; H 0.014 -1.266 1.239; H 0.402 1.255 1.184; N 2.360 -0.364 -0.048; H 2.677 -0.392 0.914; H 2.599 -1.243 -0.493; H 2.849 0.383 -0.528", "run_times": ["ωB97X-D3(BJ) relaxations of a neutral species, with its vibrations, and its single points in four functionals and with spin–orbit coupling, and its ions at that structure, its Hartree–Fock orbitals and its dipole in small fields, in PySCF (7 atoms): 169 s on 4 vCPUs (Intel Xeon).", "ωB97X-D3(BJ) single points of a neutral and its cation, with the neutral's Hartree–Fock orbitals and G0W0 levels, in PySCF (7 atoms): 14 s on 4 vCPUs (Intel Xeon)."]}